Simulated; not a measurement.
{"formula": "C16H17N3O4", "space_group": "P-1", "property": "point defect", "of": {"defect": "S on O's site", "site": ["O", "2i", 0.3919, 0.9519, 0.7352]}, "method": {"name": "r²SCAN+rVV10 supercell at one k-point, searched from several starting structures in PBEsol, corrected for its size, and set against HSE06's band edges", "program": "VASP 6.6.1, with our DFT code for the band edges and the permittivity, and pydefect 0.10.1 for the correction"}, "notes": ["Charges from +2 to −2 were calculated, in a supercell of 160 atoms whose images lie 10.9 Å apart. There, at one mean-value k-point, away from Γ, VASP relaxed 16 defect structures with PBEsol, and then, with r²SCAN+rVV10, the best at each charge that the defect held. A relaxation stops, often at its first step in the second functional, once it is predicted to gain under 4 meV more in the first or 8 meV in the second, and that gain is counted. One that runs out of steps may have up to 50 meV left. The size correction (after Kumagai and Oba) uses a static permittivity of 2.8 to 5.5 by axis. Of three sites it is on the one that is lowest at a charge of 0, by 0.69 and 0.84 eV in PBEsol. Its other charges were started only there, and on another site its levels may differ. Of the four sites that O has, only three were calculated.", "An electron that might trap itself beside it wasn't sought. Only the nearest neighbours are listed, so longer bonds may be left out."], "caution": "Some of these results are doubtful; see the notes after them.", "values": {"stable_charges": null, "transition_levels": null, "formation_energy_with_fermi_level_at_valence_band_top_eV": null, "formation_energy_with_fermi_level_in_mid_gap_eV": null}, "structure": {"cell": {"a": 6.433, "b": 10.534, "c": 11.297, "alpha": 75.4, "beta": 85.52, "gamma": 75.97}, "sites": [["C", "2i", 0.0132, 0.2473, 0.4899], ["C", "2i", 0.0337, 0.4007, 0.1616], ["C", "2i", 0.0885, 0.3145, 0.5696], ["C", "2i", 0.0944, 0.0823, 0.3674], ["C", "2i", 0.0974, 0.746, 0.9798], ["C", "2i", 0.1161, 0.2192, 0.0563], ["C", "2i", 0.1223, 0.8887, 0.6577], ["C", "2i", 0.1196, 0.4701, 0.2389], ["C", "2i", 0.1609, 0.1511, 0.4412], ["C", "2i", 0.1796, 0.5669, 0.874], ["C", "2i", 0.1792, 0.2948, 0.1254], ["C", "2i", 0.2042, 0.7223, 0.5407], ["C", "2i", 0.2434, 0.6402, 0.9453], ["C", "2i", 0.2708, 0.0999, 0.0268], ["C", "2i", 0.2718, 0.7893, 0.6151], ["C", "2i", 0.4533, 0.7391, 0.2387], ["H", "2i", 0.1481, 0.8037, 0.0347], ["H", "2i", 0.1904, 0.4396, 0.7034], ["H", "2i", 0.2068, 0.0062, 0.3312], ["H", "2i", 0.2611, 0.3009, 0.5771], ["H", "2i", 0.2489, 0.0908, 0.9347], ["H", "2i", 0.246, 0.0073, 0.0907], ["H", "2i", 0.2968, 0.4858, 0.8474], ["H", "2i", 0.329, 0.1282, 0.4634], ["H", "2i", 0.3172, 0.6453, 0.5057], ["H", "2i", 0.3432, 0.2694, 0.1556], ["H", "2i", 0.2863, 0.7812, 0.2609], ["H", "2i", 0.4087, 0.6144, 0.9734], ["H", "2i", 0.4356, 0.1047, 0.0366], ["H", "2i", 0.4368, 0.7637, 0.643], ["H", "2i", 0.4653, 0.7331, 0.1428], ["H", "2i", 0.4484, 0.1933, 0.7508], ["H", "2i", 0.4363, 0.5525, 0.3098], ["O", "2i", 0.0635, 0.0492, 0.7701], ["O", "2i", 0.3143, 0.4524, 0.2514], ["O", "2i", 0.3919, 0.9519, 0.7352], ["O", "2i", 0.469, 0.3896, 0.6815], ["N", "2i", 0.0266, 0.4481, 0.7019], ["N", "2i", 0.0491, 0.6122, 0.3716], ["N", "2i", 0.197, 0.9674, 0.7265]], "relaxed_in": "r²SCAN+rVV10", "starting_structure": "a measured one from the Crystallography Open Database"}, "ground_state": {"method": "r²SCAN+rVV10", "program": "our DFT code", "energy_above_hull_meV_per_atom": 289, "magnetic_order": "none"}, "notes_on_the_results": {"notes": ["The band edges are HSE06's, by our DFT code, 2.6 eV apart. Aligned by the mean electrostatic potential, HSE06's valence-band top lies 0.31 eV below r²SCAN+rVV10's, and its conduction-band bottom 0.38 eV above r²SCAN+rVV10's, whose gap is 1.91 eV with the supercell's settings. Unless it is said below, a deep level stays put while those edges move, so its depth changes by that edge's shift.", "The defect's levels aren't settled, since at a charge of +2 the whole cell rearranged. Started from the same rearrangement, the perfect supercell gains nothing that matters in PBEsol, so the rearrangement is the defect's own, and reaches too far for this cell.", "The study goes on without counting those runs of the defect, so none of the numbers below is settled. That leaves no calculated state at a charge of +2, though one there may be stable. It may lie far lower, so any formation energy below may be far too high, and any charge beyond those that were calculated is a guess. The states that are counted give no level in the gap.", "At a charge of 0, it has 1 N at 1.64 Å, where O had 1 N at 1.23 Å, and lies 0.3 Å off the site.", "Formation energy, not settled: −0.22 eV with the Fermi level in mid-gap (−0.22 eV at the valence-band top and −0.22 eV at the conduction-band bottom), with chemical potentials, counted from the elements at 0 K, of −0.45 eV for S and −2.56 eV for O, in equilibrium with elemental C, solid H₂O from the Materials Project, solid NH₃·H₂O, solid CH₄ from the Materials Project and solid (NH₄)₂S from OQMD. By these energies the crystal can't form from H₂, N₂ and O₂ at 1000 K and 1 bar (−0.71 eV for H, −1.03 eV for N and −1.10 eV for O), so, of the growths that its competing phases allow, the one that needs the least of those gases is taken, whether or not it is the best. Where the energy is below zero, the defect would form until it had moved the Fermi level. These energies put the crystal 289 meV per atom above its competing phases of other formulas, so it is taken as level with them, which narrows the chemical potentials' range or fixes them.", "At a charge of +2 at least one starting structure didn't settle, or rearranged the whole cell, and is left out.", "These further numbers aren't settled. A state at a charge of +2 isn't counted, since the whole cell rearranged. If it is counted, then by r²SCAN+rVV10's own states, at +2, 0 and −1, the uncounted state at a charge of +2 misses being stable by 2.01 eV.", "The remaining notes are on the crystal's structure and ground state.", "Its volume ends 9% smaller than in the measured structure from which it began. The calculation leaves out thermal and zero-point expansion.", "In our tests on crystals of molecules, so narrow a gap in r²SCAN+rVV10 was typically 25 to 40% narrower than HSE06's, which may itself be too narrow."], "on_the_method": {"known_error": "This sort of defect wasn't checked systematically, but donors' levels deeper than 0.1 eV were 0.4 eV from measured ones on average, and anion vacancies' 0.6 eV; formation energies were 0.5 eV off for Schottky and Frenkel pairs, nearly all in halides, and a like calculation of neutral oxygen vacancies was 0.8 eV off."}}, "run_times": {"this_property": ["Our DFT code, r²SCAN single point, 2 runs (80 atoms): 12 s (16 k-points) and 54 s (72 k-points) on 16 vCPUs (Intel Xeon).", "Our DFT code, r²SCAN single point with band energies, 4 runs (80 atoms): from 9 s (16 k-points, bands at 15 k-points) to 22 s (16 k-points, bands at 89 k-points) on 16 vCPUs (AMD EPYC), summing to 61 s.", "Our DFT code, HSE06 single point with band energies (80 atoms, 12 k-points, bands at 2 k-points): 3.6 min on 32 vCPUs (Intel Xeon).", "Our DFT code, r²SCAN DFPT Γ-point phonons, permittivity and Born charges with their ground state (80 atoms, 24 k-points, further k-points of its own for the field's response): 4.1 min on 16 vCPUs (AMD EPYC).", "pydefect, finite-size charge corrections, 13 runs: 2 to 4 s each on 4 vCPUs, summing to 37 s.", "Its runs, timed or not, include those on the perfect crystal, and any on an element, but not those behind its hull of competing phases."]}}